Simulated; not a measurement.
{"material": "amorphous SiO₂/largely crystalline HfO₂ with an oxide layer of 75% Zr and 25% Na", "family": "dipole layers between amorphous silica and largely crystalline hafnia", "design": {"dopant": "Zr", "codopant": "Na", "share": 25}, "added_cations_1e14_per_cm2": {"Na": 1.81, "Zr": 5.44}, "method": "Learned potentials made this structure. NEP89 quenched the two films, and PET-MAD relaxed them, and then, with every mass set to 25 u, melted the middle of the stack at 5000 K, held it at 3200 K for 4.5 ps, cooled it to 1400 K in 9 ps and then to 100 K, and relaxed it. r²SCAN at 500 eV (PAW, Γ point, dipole correction) then relaxed it for up to 12 steps, towards 0.12 eV/Å. Atoms tagged 0 stayed where the potentials put them, and those tagged 2 moved as one body. The undoped stacks' and crystalline oxides' values were calculated beforehand in the DFT code, with the same PAW files. A threshold shift is the vacuum step of a blank, which is the same stack with a layer of HfO₂, less this stack's.", "check_against_measurements": "This method missed its check: for six elements, differences between mean shifts were 0.32 V off, where 0.25 was allowed and predicting no change gives 0.44. That supports a large change's direction, and not its size. The other quantities are unchecked. No measured shift was compared for Na. No measured shift was compared for Zr.", "limits": "There is no silicon channel, gate metal or fixed charge, and the layer was put at the interface by hand. The potentials have no explicit long-range electrostatics. PET-MAD's energies favour large dipoles more than r²SCAN's do, so it probably exaggerates differences between layers. The slab's free faces can set its gap. The melt's height is fixed by an assumed volume for each oxide, which the added thickness mostly repeats.", "note": "This is one small glass. Its step scatters from glass to glass by 0.6 to 1.2 V, depending on the layer, so only the mean of many is a prediction. A state's shares are as the DFT code divides it among the atoms, and another division would give other shares.", "zero_of_the_shifts": "The blank only adds HfO₂ to HfO₂, which should shift nothing, yet its vacuum step lies 0.26 ± 0.05 V from that of the stack with no layer, for an unknown cause. So the zero of these shifts is unsure by about that much, and those from the blank were mostly more negative than the measured ones.", "threshold_shift_of_all_cells_V": {"mean": -0.462, "standard_error": 0.076, "cells": 128, "mean_from_the_stack_with_no_layer": -0.198}, "r2SCAN": {"vacuum_step_hafnia_less_silica_eV": -1.631, "slab_gap_eV": 3.844, "highest_filled_state_shares": {"O": 0.95, "Si": 0.0, "Hf": 0.04, "Zr": 0.01, "Na": 0.0}, "lowest_empty_state_shares": {"O": 0.46, "Si": 0.0, "Hf": 0.54, "Zr": 0.0, "Na": 0.0}, "threshold_shift_V": -0.044, "largest_force_left_eV_per_angstrom": 0.085, "dopants": {"Na": {"effective_coordination_number": 5.2, "oxygen_bond_angstrom": 2.475, "share_of_its_oxygens_on_Si": 0.8, "share_of_its_oxygens_on_Hf": 0.3}, "Zr": {"effective_coordination_number": 4.99, "oxygen_bond_angstrom": 2.059, "share_of_its_oxygens_on_Si": 0.46, "share_of_its_oxygens_on_Hf": 0.54}}, "Si_O_Si_bridges": 40, "oxygens_on_one_Si": 16, "O_O_bonds": 0}, "structure_from_the_learned_potentials": {"cell_angstrom": [10.5, 10.5, 29.0], "elements": "O O O Si O O O Si Si Si O O O O Si O O O O O O O O O O Si Si O O O Si Si O Si O O Si O O O Si Si Si O Si O O Si O O O O O O O O Si O Si O O Si Si O Si O Si Si O Si O O O Hf O O Hf O O Hf O O O Hf O O Hf Hf Hf O O Hf Hf O O O Hf Hf O O O O O O O Hf O Hf Hf Hf O O O O O O O Hf O O Hf O O Hf O Hf O O O Hf Hf O Hf O O O O O O O O Hf Hf O Zr O O Zr O O Na O Zr Zr O O O O O Zr O O O Zr Na", "tags": "100111011010110110000010100110101110001000001010011100100010110000110111221221111112122221112211212222122111121212221111221121111111212112222121111111111111111111111", "positions_angstrom": [[0.123, 7.593, 17.031], [8.244, 7.063, 5.126], [1.873, 1.411, 6.945], [3.285, 4.29, 11.97], [4.117, 5.739, 12.024], [2.57, 6.357, 10.078], [1.326, 9.439, 7.214], [6.794, 7.337, 10.014], [9.575, 2.59, 9.562], [7.905, 9.722, 8.422], [6.101, 1.254, 11.645], [9.821, 8.393, 6.404], [6.991, 7.19, 11.631], [1.76, 4.57, 12.415], [4.308, 3.884, 6.335], [3.218, 0.248, 11.918], [5.868, 3.153, 9.789], [9.495, 9.501, 8.751], [7.973, 9.884, 5.211], [5.726, 4.216, 5.611], [7.394, 2.097, 5.478], [3.8, 10.243, 7.44], [8.915, 1.813, 12.992], [7.485, 3.846, 7.528], [7.596, 6.148, 9.229], [7.238, 3.66, 5.915], [0.405, 1.994, 6.695], [0.055, 2.421, 10.855], [7.255, 3.62, 11.899], [1.698, 5.361, 7.681], [3.98, 6.792, 10.766], [2.68, 9.256, 8.062], [3.376, 3.856, 10.408], [2.711, 9.398, 11.223], [8.162, 1.866, 10.001], [7.784, 0.582, 7.541], [1.443, 4.853, 6.151], [3.001, 4.612, 5.64], [3.956, 3.138, 12.856], [8.394, 4.509, 5.136], [8.338, 4.94, 8.386], [3.43, 1.327, 7.335], [1.965, 6.646, 8.62], [0.536, 7.417, 8.678], [4.195, 9.965, 15.275], [4.382, 4.26, 7.938], [9.292, 4.176, 9.419], [0.031, 8.687, 7.807], [7.431, 8.528, 7.383], [2.43, 9.613, 9.637], [3.89, 8.271, 11.435], [5.183, 9.916, 13.986], [0.649, 3.451, 6.058], [0.347, 5.81, 5.348], [7.118, 8.971, 9.703], [4.195, 2.248, 6.248], [9.213, 5.822, 5.663], [9.158, 5.789, 7.29], [6.871, 2.46, 10.851], [9.852, 1.128, 5.814], [7.482, 5.266, 14.245], [10.344, 1.616, 12.262], [8.248, 0.815, 5.987], [3.086, 7.684, 8.002], [8.273, 8.459, 5.968], [10.147, 2.132, 8.09], [0.172, 9.229, 12.719], [4.369, 3.324, 9.264], [3.798, 1.894, 8.807], [0.586, 5.334, 13.217], [1.472, 8.63, 11.962], [5.232, 6.892, 9.762], [9.222, 1.051, 21.598], [5.298, 9.888, 22.299], [2.985, 4.616, 18.611], [4.025, 2.745, 23.496], [5.498, 6.208, 21.986], [8.635, 9.52, 18.422], [9.629, 7.926, 21.145], [5.175, 4.463, 18.214], [0.248, 10.396, 16.812], [4.273, 9.539, 19.3], [9.127, 2.075, 18.779], [2.918, 7.77, 23.243], [7.698, 7.471, 17.598], [1.13, 4.421, 21.803], [5.392, 2.675, 21.956], [7.852, 1.008, 23.134], [0.46, 6.417, 21.786], [0.344, 4.021, 18.3], [1.22, 6.606, 14.016], [7.441, 6.059, 16.202], [2.678, 4.424, 23.106], [3.479, 9.725, 23.691], [9.027, 3.841, 21.236], [4.978, 6.265, 19.649], [0.06, 2.619, 22.063], [2.778, 3.223, 19.907], [6.097, 8.156, 22.788], [6.946, 5.996, 23.483], [3.884, 4.328, 21.46], [6.412, 4.394, 21.579], [1.315, 5.413, 16.33], [8.812, 9.529, 23.096], [1.224, 8.366, 22.333], [1.072, 5.954, 18.351], [7.028, 4.322, 18.853], [6.797, 1.582, 16.304], [8.925, 4.146, 19.184], [8.073, 7.63, 22.658], [5.594, 5.573, 16.657], [9.221, 2.678, 23.616], [6.604, 0.92, 18.42], [1.547, 2.754, 23.668], [1.648, 6.179, 23.547], [1.202, 0.762, 22.128], [0.952, 2.406, 20.205], [8.268, 7.705, 19.508], [8.336, 2.815, 15.825], [2.628, 1.57, 18.501], [10.309, 9.858, 21.534], [3.952, 7.798, 21.584], [10.258, 4.309, 14.218], [10.34, 3.974, 16.185], [6.236, 0.065, 23.874], [4.537, 0.857, 18.462], [0.098, 10.336, 19.673], [1.814, 6.718, 20.146], [0.515, 9.443, 14.336], [3.602, 7.627, 19.451], [1.67, 7.396, 15.795], [4.954, 0.03, 16.592], [7.984, 4.322, 22.981], [7.312, 6.739, 20.969], [6.515, 0.947, 21.569], [9.746, 6.075, 19.502], [6.229, 2.045, 14.384], [6.746, 2.76, 23.464], [9.376, 6.054, 22.994], [3.902, 0.949, 21.62], [4.103, 6.036, 23.505], [0.549, 1.337, 18.388], [2.777, 1.144, 23.267], [4.726, 2.581, 19.779], [9.053, 9.023, 16.508], [2.657, 7.241, 17.695], [5.232, 2.687, 17.185], [8.328, 6.797, 13.03], [0.926, 1.814, 13.452], [9.863, 5.835, 12.278], [7.565, 10.295, 13.266], [0.824, 2.269, 16.415], [8.033, 0.478, 19.646], [7.786, 3.264, 13.806], [3.186, 0.714, 14.853], [8.232, 7.6, 15.031], [9.238, 8.538, 12.686], [3.311, 8.608, 15.372], [8.886, 5.04, 17.081], [4.596, 1.248, 12.974], [7.52, 9.282, 20.672], [10.435, 0.069, 11.846], [7.865, 10.442, 15.805], [1.196, 0.771, 15.106], [4.511, 7.606, 13.533]]}, "structure_after_r2SCAN": {"cell_angstrom": [10.5, 10.5, 29.0], "elements": "O O O Si O O O Si Si Si O O O O Si O O O O O O O O O O Si Si O O O Si Si O Si O O Si O O O Si Si Si O Si O O Si O O O O O O O O Si O Si O O Si Si O Si O Si Si O Si O O O Hf O O Hf O O Hf O O O Hf O O Hf Hf Hf O O Hf Hf O O O Hf Hf O O O O O O O Hf O Hf Hf Hf O O O O O O O Hf O O Hf O O Hf O Hf O O O Hf Hf O Hf O O O O O O O O Hf Hf O Zr O O Zr O O Na O Zr Zr O O O O O Zr O O O Zr Na", "tags": "100111011010110110000010100110101110001000001010011100100010110000110111221221111112122221112211212222122111121212221111221121111111212112222121111111111111111111111", "positions_angstrom": [[0.474, 7.631, 16.862], [8.244, 7.063, 5.126], [1.873, 1.411, 6.945], [3.462, 4.32, 11.973], [4.235, 5.793, 11.998], [2.604, 6.362, 10.072], [1.326, 9.439, 7.214], [6.817, 7.353, 9.997], [9.654, 2.622, 9.556], [7.905, 9.722, 8.422], [6.228, 1.238, 11.57], [9.821, 8.393, 6.404], [7.033, 7.239, 11.623], [1.925, 4.574, 12.371], [4.308, 3.884, 6.335], [3.386, 0.286, 11.888], [5.963, 3.092, 9.691], [9.495, 9.501, 8.751], [7.973, 9.884, 5.211], [5.726, 4.216, 5.611], [7.394, 2.097, 5.478], [3.8, 10.243, 7.44], [9.13, 1.899, 12.898], [7.485, 3.846, 7.528], [7.637, 6.161, 9.241], [7.238, 3.66, 5.915], [0.405, 1.994, 6.695], [0.218, 2.5, 10.779], [7.335, 3.635, 11.82], [1.698, 5.361, 7.681], [4.03, 6.807, 10.72], [2.68, 9.256, 8.062], [3.535, 3.862, 10.426], [2.848, 9.45, 11.188], [8.281, 1.852, 10.005], [7.784, 0.582, 7.541], [1.443, 4.853, 6.151], [3.001, 4.612, 5.64], [4.158, 3.205, 12.886], [8.394, 4.509, 5.136], [8.338, 4.94, 8.386], [3.43, 1.327, 7.335], [1.965, 6.646, 8.62], [0.536, 7.417, 8.678], [4.488, 9.973, 15.174], [4.382, 4.26, 7.938], [9.306, 4.192, 9.416], [0.031, 8.687, 7.807], [7.431, 8.528, 7.383], [2.465, 9.655, 9.627], [4.012, 8.306, 11.346], [5.481, 9.973, 13.893], [0.649, 3.451, 6.058], [0.347, 5.81, 5.348], [7.11, 8.993, 9.695], [4.195, 2.248, 6.248], [9.213, 5.822, 5.663], [9.158, 5.789, 7.29], [6.968, 2.457, 10.787], [9.852, 1.128, 5.814], [7.705, 5.336, 14.116], [10.561, 1.688, 12.185], [8.248, 0.815, 5.987], [3.086, 7.684, 8.002], [8.273, 8.459, 5.968], [10.147, 2.132, 8.09], [0.31, 9.298, 12.631], [4.443, 3.299, 9.239], [3.798, 1.894, 8.807], [0.749, 5.413, 13.074], [1.628, 8.676, 11.944], [5.278, 6.872, 9.71], [9.596, 1.132, 21.439], [5.672, 9.968, 22.14], [3.359, 4.671, 18.461], [4.398, 2.826, 23.337], [5.872, 6.289, 21.827], [8.986, 9.561, 18.24], [10.012, 8.004, 20.984], [5.524, 4.504, 18.058], [0.62, 10.435, 16.709], [4.649, 9.606, 19.219], [9.486, 2.164, 18.599], [3.292, 7.851, 23.084], [8.049, 7.513, 17.448], [1.504, 4.502, 21.644], [5.766, 2.756, 21.797], [8.226, 1.089, 22.975], [0.834, 6.498, 21.627], [0.723, 4.09, 18.148], [1.359, 6.683, 13.88], [7.78, 6.093, 16.087], [3.052, 4.505, 22.947], [3.853, 9.806, 23.532], [9.397, 3.922, 21.072], [5.34, 6.325, 19.495], [0.433, 2.7, 21.904], [3.142, 3.304, 19.77], [6.471, 8.237, 22.629], [7.32, 6.076, 23.324], [4.258, 4.409, 21.302], [6.786, 4.474, 21.42], [1.711, 5.438, 16.163], [9.186, 9.61, 22.938], [1.597, 8.446, 22.174], [1.438, 6.026, 18.196], [7.407, 4.406, 18.646], [7.124, 1.63, 16.179], [9.296, 4.216, 19.023], [8.447, 7.71, 22.499], [5.923, 5.624, 16.513], [9.594, 2.759, 23.457], [6.966, 0.961, 18.275], [1.921, 2.835, 23.509], [2.022, 6.26, 23.388], [1.576, 0.843, 21.969], [1.303, 2.493, 20.053], [8.653, 7.766, 19.352], [8.588, 2.898, 15.702], [2.985, 1.633, 18.385], [10.683, 9.939, 21.376], [4.325, 7.879, 21.426], [10.426, 4.401, 14.085], [10.71, 4.049, 16.023], [6.609, 0.146, 23.715], [4.897, 0.911, 18.354], [0.376, 10.45, 19.516], [2.184, 6.775, 19.989], [0.608, 9.521, 14.253], [3.974, 7.687, 19.297], [2.003, 7.399, 15.629], [5.219, 0.014, 16.511], [8.358, 4.402, 22.822], [7.685, 6.819, 20.807], [6.889, 1.027, 21.41], [10.115, 6.15, 19.34], [6.486, 2.077, 14.284], [7.119, 2.841, 23.305], [9.75, 6.135, 22.835], [4.275, 1.029, 21.461], [4.477, 6.117, 23.346], [0.916, 1.435, 18.24], [3.151, 1.225, 23.108], [5.095, 2.674, 19.628], [9.393, 9.065, 16.327], [3.007, 7.304, 17.548], [5.554, 2.72, 17.052], [8.522, 6.855, 12.895], [1.153, 1.868, 13.369], [10.05, 5.902, 12.102], [7.772, 10.385, 13.148], [1.13, 2.315, 16.274], [8.439, 0.526, 19.473], [8.003, 3.344, 13.697], [3.464, 0.724, 14.776], [8.53, 7.628, 14.895], [9.377, 8.613, 12.521], [3.619, 8.608, 15.185], [9.291, 5.112, 16.922], [4.78, 1.299, 12.937], [7.944, 9.358, 20.534], [10.631, 0.144, 11.756], [8.212, 10.497, 15.657], [1.469, 0.791, 15.002], [5.039, 7.7, 13.321]]}, "run_times": ["melt and quench of 2 cells with the learned potential PET-MAD, 64 runs (165 atoms): 2,110 to 6,546 s each on 4 vCPUs (AMD EPYC, Intel Xeon).", "r²SCAN relaxation, 128 runs (165 atoms): 109 to 1,124 s each on 16 vCPUs (AMD EPYC, Intel Xeon).", "HSE06 single point, 4 runs (165 atoms): 453 to 757 s each on 16 vCPUs (AMD EPYC)."]}